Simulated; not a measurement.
{"material": "amorphous SiO₂/largely crystalline HfO₂ with an oxide layer of Ra", "family": "dipole layers between amorphous silica and largely crystalline hafnia", "design": {"dopant": "Ra", "codopant": null, "share": 50}, "added_cations_1e14_per_cm2": {"Ra": 7.26}, "method": "Learned potentials made this structure. NEP89 quenched the two films, and PET-MAD relaxed them, and then, with every mass set to 25 u, melted the middle of the stack at 5000 K, held it at 3200 K for 4.5 ps, cooled it to 1400 K in 9 ps and then to 100 K, and relaxed it. r²SCAN at 500 eV (PAW, Γ point, dipole correction) then relaxed it for up to 12 steps, towards 0.12 eV/Å. Atoms tagged 0 stayed where the potentials put them, and those tagged 2 moved as one body. The undoped stacks' and crystalline oxides' values were calculated beforehand in the DFT code, with the same PAW files. A threshold shift is the vacuum step of a blank, which is the same stack with a layer of HfO₂, less this stack's.", "check_against_measurements": "This method missed its check: for six elements, differences between mean shifts were 0.32 V off, where 0.25 was allowed and predicting no change gives 0.44. That supports a large change's direction, and not its size. The other quantities are unchecked. No measured shift was compared for Ra.", "limits": "There is no silicon channel, gate metal or fixed charge, and the layer was put at the interface by hand. The potentials have no explicit long-range electrostatics. PET-MAD's energies favour large dipoles more than r²SCAN's do, so it probably exaggerates differences between layers. The slab's free faces can set its gap. The melt's height is fixed by an assumed volume for each oxide, which the added thickness mostly repeats.", "note": "This is one small glass. Its step scatters from glass to glass by 0.6 to 1.2 V, depending on the layer, so only the mean of many is a prediction. A state's shares are as the DFT code divides it among the atoms, and another division would give other shares.", "zero_of_the_shifts": "The blank only adds HfO₂ to HfO₂, which should shift nothing, yet its vacuum step lies 0.26 ± 0.05 V from that of the stack with no layer, for an unknown cause. So the zero of these shifts is unsure by about that much, and those from the blank were mostly more negative than the measured ones.", "threshold_shift_of_all_cells_V": {"mean": -1.057, "standard_error": 0.083, "cells": 127, "mean_from_the_stack_with_no_layer": -0.793}, "r2SCAN": {"vacuum_step_hafnia_less_silica_eV": -0.739, "slab_gap_eV": 3.659, "highest_filled_state_shares": {"O": 0.93, "Si": 0.0, "Hf": 0.04, "Ra": 0.02}, "lowest_empty_state_shares": {"O": 0.53, "Si": 0.02, "Hf": 0.03, "Ra": 0.42}, "threshold_shift_V": -0.237, "largest_force_left_eV_per_angstrom": 0.05, "dopants": {"Ra": {"effective_coordination_number": 5.5, "oxygen_bond_angstrom": 2.742, "share_of_its_oxygens_on_Si": 0.47, "share_of_its_oxygens_on_Hf": 0.59}}, "Si_O_Si_bridges": 44, "oxygens_on_one_Si": 8, "O_O_bonds": 0}, "structure_from_the_learned_potentials": {"cell_angstrom": [10.5, 10.5, 30.0], "elements": "O O O O O O Si O Si Si Si O O O O O Si Si Si O O O O O O Si Si Si O O O Si O O O O Si O O O O Si O O O O Si Si O O Si Si O O Si O O O O O Si Si Si Si O O O Si O O O Si O O Hf O O Hf O Hf O O O Hf O Hf O O O O Hf O Hf Hf Hf Hf O O O O O O Hf O O O Hf O Hf O O O O Hf O O Hf Hf O O O Hf O O Hf O Hf O O O Hf Hf O O O Hf Hf O O O O Hf O O Ra O Ra Ra O O Ra Ra O O Ra Ra Ra O O O", "tags": "1011100110110100010100100110001000010111100100001000111100111110010101012111221222212211122121112112112221111211222212122112211221112212211122211111111111111111", "positions_angstrom": [[0.456, 2.631, 14.4], [5.072, 6.774, 6.431], [5.438, 6.453, 10.06], [9.126, 5.028, 12.699], [1.096, 5.872, 12.07], [7.881, 7.636, 6.094], [1.552, 8.604, 6.436], [5.376, 9.217, 10.146], [4.463, 5.183, 9.606], [4.148, 9.952, 6.269], [8.009, 9.486, 11.229], [3.261, 5.104, 10.685], [2.979, 3.093, 6.338], [3.45, 7.94, 14.135], [3.766, 5.393, 8.161], [9.77, 1.144, 8.526], [4.413, 2.364, 6.57], [4.813, 10.46, 11.03], [8.202, 1.289, 8.93], [5.349, 3.844, 9.713], [1.189, 4.68, 7.92], [5.832, 3.13, 6.262], [1.555, 9.169, 12.488], [2.469, 7.542, 7.301], [9.342, 5.638, 5.373], [2.186, 6.309, 10.948], [3.041, 8.568, 12.716], [9.357, 4.074, 5.82], [6.7, 7.83, 8.286], [0.802, 9.751, 7.3], [1.344, 6.649, 9.609], [0.252, 5.694, 8.781], [4.373, 0.968, 5.722], [9.897, 6.681, 7.781], [2.63, 5.498, 5.838], [7.515, 7.965, 10.765], [3.447, 0.871, 8.723], [0.516, 0.97, 12.302], [0.722, 9.989, 9.991], [7.672, 2.517, 9.846], [0.516, 3.387, 11.818], [7.42, 2.819, 6.542], [1.883, 1.278, 8.54], [5.694, 1.34, 11.057], [0.444, 3.66, 5.732], [4.423, 2.023, 8.158], [1.805, 4.212, 6.463], [0.62, 0.262, 8.539], [7.083, 9.952, 12.459], [3.784, 10.035, 7.862], [9.432, 7.019, 6.241], [6.34, 7.835, 6.708], [4.18, 9.771, 12.378], [9.954, 5.03, 10.053], [6.198, 7.873, 9.79], [3.253, 0.638, 14.912], [8.34, 2.939, 5.134], [7.462, 1.465, 7.475], [6.602, 3.602, 11.976], [3.508, 0.524, 10.279], [6.254, 2.846, 10.628], [10.332, 4.86, 11.676], [3.709, 2.032, 14.258], [3.541, 6.37, 6.886], [8.438, 3.956, 7.218], [7.956, 10.454, 9.887], [2.795, 9.296, 5.564], [1.1, 2.373, 12.939], [5.598, 9.187, 6.144], [9.522, 9.388, 11.811], [0.24, 7.899, 5.697], [0.512, 10.012, 11.594], [7.824, 3.13, 22.848], [1.121, 1.336, 21.049], [4.865, 4.619, 19.37], [1.398, 8.143, 20.157], [7.823, 10.131, 22.849], [3.985, 1.377, 23.346], [0.86, 2.997, 19.14], [1.32, 6.626, 24.441], [7.867, 1.379, 24.806], [10.352, 6.628, 23.047], [10.351, 3.127, 23.049], [7.693, 3.367, 20.758], [2.614, 4.876, 24.817], [1.32, 3.126, 24.441], [3.64, 3.257, 15.402], [3.699, 1.373, 21.14], [9.044, 4.89, 21.219], [7.867, 4.878, 24.804], [6.574, 3.125, 24.435], [1.291, 5.055, 20.613], [9.237, 4.877, 23.333], [2.252, 3.058, 20.75], [5.764, 3.165, 15.94], [7.743, 9.92, 20.773], [0.174, 1.376, 24.861], [3.694, 6.309, 19.003], [8.82, 3.293, 19.122], [5.428, 1.375, 24.866], [5.258, 4.561, 17.388], [5.927, 2.871, 20.06], [1.32, 10.125, 24.441], [0.173, 4.877, 24.863], [2.574, 6.63, 22.859], [6.593, 5.262, 20.251], [10.326, 4.807, 19.28], [6.655, 8.226, 20.432], [7.622, 0.769, 17.535], [10.35, 10.126, 23.05], [8.688, 1.444, 21.103], [6.838, 4.544, 15.031], [5.098, 10.126, 23.054], [6.574, 6.625, 24.434], [2.615, 1.379, 24.818], [5.427, 8.375, 24.866], [4.755, 1.377, 19.315], [9.237, 1.376, 23.334], [5.505, 1.583, 17.388], [2.572, 3.131, 22.858], [7.825, 6.63, 22.848], [7.955, 6.701, 20.746], [9.072, 8.408, 21.231], [2.615, 8.378, 24.815], [3.987, 8.376, 23.344], [3.484, 3.048, 19.065], [2.639, 6.699, 20.729], [5.427, 4.876, 24.866], [7.866, 8.378, 24.803], [9.013, 6.418, 19.073], [2.302, 10.04, 20.609], [10.147, 1.362, 19.509], [0.173, 8.375, 24.863], [5.098, 3.126, 23.054], [6.445, 0.265, 19.42], [6.574, 10.125, 24.436], [9.238, 8.376, 23.333], [1.038, 10.494, 18.967], [7.511, 2.032, 15.898], [3.696, 8.41, 21.219], [5.099, 6.625, 23.052], [3.985, 4.876, 23.345], [2.572, 10.132, 22.859], [3.776, 4.77, 21.183], [8.132, 1.89, 13.177], [5.338, 1.986, 14.128], [6.744, 5.923, 12.831], [2.898, 5.678, 16.046], [3.158, 7.48, 11.506], [9.622, 1.369, 17.445], [1.796, 1.514, 16.838], [5.506, 9.741, 14.709], [0.589, 5.384, 17.521], [3.607, 10.24, 19.026], [5.322, 8.387, 18.398], [9.256, 4.055, 15.945], [10.354, 8.358, 18.047], [7.276, 9.577, 16.746], [2.745, 2.422, 12.992], [8.844, 10.206, 19.136]]}, "structure_after_r2SCAN": {"cell_angstrom": [10.5, 10.5, 30.0], "elements": "O O O O O O Si O Si Si Si O O O O O Si Si Si O O O O O O Si Si Si O O O Si O O O O Si O O O O Si O O O O Si Si O O Si Si O O Si O O O O O Si Si Si Si O O O Si O O O Si O O Hf O O Hf O Hf O O O Hf O Hf O O O O Hf O Hf Hf Hf Hf O O O O O O Hf O O O Hf O Hf O O O O Hf O O Hf Hf O O O Hf O O Hf O Hf O O O Hf Hf O O O Hf Hf O O O O Hf O O Ra O Ra Ra O O Ra Ra O O Ra Ra Ra O O O", "tags": "1011100110110100010100100110001000010111100100001000111100111110010101012111221222212211122121112112112221111211222212122112211221112212211122211111111111111111", "positions_angstrom": [[0.386, 2.652, 14.251], [5.072, 6.774, 6.431], [5.408, 6.499, 10.063], [9.144, 5.035, 12.713], [1.052, 5.928, 12.022], [7.881, 7.636, 6.094], [1.552, 8.604, 6.436], [5.375, 9.256, 10.107], [4.463, 5.209, 9.617], [4.148, 9.952, 6.269], [7.99, 9.525, 11.204], [3.257, 5.148, 10.689], [2.979, 3.093, 6.338], [3.443, 8.065, 14.138], [3.766, 5.393, 8.161], [9.77, 1.144, 8.526], [4.413, 2.364, 6.57], [4.841, 10.5, 11.022], [8.202, 1.289, 8.93], [5.359, 3.876, 9.657], [1.189, 4.68, 7.92], [5.832, 3.13, 6.262], [1.538, 9.236, 12.508], [2.469, 7.542, 7.301], [9.342, 5.638, 5.373], [2.174, 6.354, 10.936], [3.042, 8.646, 12.707], [9.357, 4.074, 5.82], [6.7, 7.83, 8.286], [0.802, 9.751, 7.3], [1.356, 6.653, 9.57], [0.252, 5.694, 8.781], [4.373, 0.968, 5.722], [9.897, 6.681, 7.781], [2.63, 5.498, 5.838], [7.504, 7.998, 10.753], [3.447, 0.871, 8.723], [0.473, 1.022, 12.173], [0.72, 9.953, 9.962], [7.689, 2.526, 9.832], [0.488, 3.426, 11.684], [7.42, 2.819, 6.542], [1.883, 1.278, 8.54], [5.686, 1.399, 10.996], [0.444, 3.66, 5.732], [4.423, 2.023, 8.158], [1.805, 4.212, 6.463], [0.62, 0.262, 8.539], [7.042, 10.047, 12.376], [3.784, 10.035, 7.862], [9.432, 7.019, 6.241], [6.34, 7.835, 6.708], [4.191, 9.817, 12.356], [9.903, 5.091, 10.033], [6.186, 7.904, 9.788], [3.205, 0.912, 14.901], [8.34, 2.939, 5.134], [7.462, 1.465, 7.475], [6.617, 3.688, 11.91], [3.512, 0.523, 10.269], [6.265, 2.896, 10.601], [10.31, 4.896, 11.645], [3.654, 2.276, 14.178], [3.541, 6.37, 6.886], [8.438, 3.956, 7.218], [7.949, 10.436, 9.825], [2.795, 9.296, 5.564], [1.072, 2.419, 12.818], [5.598, 9.187, 6.144], [9.502, 9.411, 11.79], [0.24, 7.899, 5.697], [0.495, 10.03, 11.567], [7.746, 3.58, 22.718], [1.07, 1.766, 20.931], [4.829, 5.036, 19.254], [1.36, 8.564, 19.966], [7.745, 10.581, 22.719], [3.907, 1.826, 23.216], [0.796, 3.426, 19.039], [1.242, 7.075, 24.311], [7.789, 1.828, 24.676], [10.274, 7.077, 22.917], [10.273, 3.577, 22.919], [7.648, 3.822, 20.612], [2.536, 5.326, 24.687], [1.242, 3.575, 24.311], [3.573, 3.578, 15.222], [3.653, 1.817, 21.04], [8.997, 5.331, 21.103], [7.789, 5.327, 24.674], [6.496, 3.574, 24.305], [1.242, 5.507, 20.448], [9.159, 5.326, 23.203], [2.185, 3.506, 20.612], [5.696, 3.469, 15.81], [7.678, 10.339, 20.644], [0.096, 1.826, 24.731], [3.648, 6.717, 18.871], [8.749, 3.762, 18.975], [5.35, 1.825, 24.737], [5.147, 4.871, 17.284], [5.872, 3.304, 19.963], [1.242, 10.574, 24.311], [0.095, 5.327, 24.733], [2.496, 7.079, 22.73], [6.566, 5.702, 20.093], [10.266, 5.253, 19.107], [6.634, 8.645, 20.273], [7.561, 1.154, 17.45], [10.272, 10.575, 22.92], [8.645, 1.902, 20.993], [6.78, 4.877, 15.005], [5.02, 10.575, 22.924], [6.496, 7.074, 24.304], [2.536, 1.829, 24.688], [5.349, 8.824, 24.736], [4.697, 1.807, 19.221], [9.159, 1.826, 23.204], [5.476, 1.966, 17.307], [2.494, 3.58, 22.728], [7.747, 7.079, 22.718], [7.931, 7.147, 20.596], [9.021, 8.853, 21.124], [2.537, 8.828, 24.685], [3.908, 8.825, 23.214], [3.42, 3.468, 18.958], [2.578, 7.141, 20.583], [5.349, 5.325, 24.736], [7.788, 8.827, 24.673], [9.005, 6.891, 18.956], [2.21, 10.456, 20.438], [10.085, 1.791, 19.387], [0.095, 8.824, 24.733], [5.02, 3.575, 22.924], [6.352, 0.667, 19.343], [6.496, 10.574, 24.306], [9.16, 8.825, 23.203], [0.936, 10.9, 18.849], [7.441, 2.324, 15.752], [3.639, 8.852, 21.082], [5.02, 7.074, 22.922], [3.907, 5.325, 23.215], [2.494, 10.582, 22.729], [3.723, 5.209, 21.067], [8.171, 2.025, 13.146], [5.279, 2.234, 14.031], [6.74, 6.037, 12.765], [2.913, 6.019, 16.137], [3.108, 7.555, 11.488], [9.547, 1.814, 17.336], [1.771, 1.95, 16.79], [5.504, 10.092, 14.69], [0.497, 5.779, 17.346], [3.498, 10.723, 18.876], [5.18, 8.821, 18.302], [9.289, 4.314, 15.724], [10.203, 8.84, 17.785], [7.319, 9.932, 16.68], [2.704, 2.515, 12.861], [8.776, 10.655, 19.035]]}, "run_times": ["melt and quench of 2 cells with the learned potential PET-MAD, 64 runs (160 atoms): 1,939 to 7,159 s each on 4 vCPUs (AMD EPYC, Intel Xeon).", "r²SCAN relaxation, 127 runs (160 atoms): 325 to 2,593 s each on 16 vCPUs (AMD EPYC, Intel Xeon).", "HSE06 single point, 4 runs (160 atoms): 514 to 801 s each on 16 vCPUs (AMD EPYC, Intel Xeon)."]}